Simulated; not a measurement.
{"formula": "HfFeSi", "space_group": "P-62m", "property": "orbital make-up of the electronic states", "method": {"name": "r²SCAN, with Löwdin's projections of the states", "program": "our DFT code", "known_error": "In our tests on 61 crystals, our DFT code and VASP agreed within 0.05 eV on a centre and 1 point on a share nine times in ten, but another choice of orbitals often changes a share by 10 to 60% of itself, and typically moves a centre by 0.1 eV, or by 0.3 for an early metal's d and 0.7 for a metal's p."}, "notes": ["Our DFT code projects the states on free atoms' orbitals, made orthogonal by Löwdin's method, and our own script averages over energy, so counts and shares are approximate.", "A shell's centre is the mean energy of the middle 80% of its filled states, over all its element's atoms, and its marks are the means around their 10% and 90% points. Its count includes its share of the bonds, so a formally empty shell has one too.", "Energies are from the Fermi level, and states are counted down to −12 eV, or −17 for Hf 5d and Si 3p. A shell may have gaps between its marks, so its centre is a mean and needn't be a level. Weight in a distant band can pull a mark far out, and the centre too.", "Densities of states are of both spins, and are converged to about 5%, except beside narrow peaks and in dips. Those at the Fermi level are averaged over about 0.1 eV, so beside a steep edge they take in its tail.", "The rest of the states lies in shells that aren't named, such as most elements' outer s, or in no orbital, as between the atoms. Most metals' empty p shells aren't projected on, so their neighbours' counts and shares take in part of that weight.", "These states are calculated without spin–orbit coupling, which would split Hf 5d.", "The remaining notes are on the crystal's structure and ground state.", "r²SCAN puts the magnetic metals Cr, Fe and Co too low in energy beside many of their compounds, so one that has been made can seem unstable, most of all where that element is among its competing phases.", "r²SCAN can give a metal moments that are too large, or that the real one lacks, and can choose the wrong order."], "caution": "The crystal's structure or ground state is in some doubt; see the notes after the results.", "values": {"filled_shells": {"Hf 5d": {"electrons_per_atom": 3.3, "centre_eV": -2.67, "lower_mark_eV": -6.9, "upper_mark_eV": -0.6}, "Fe 3d": {"electrons_per_atom": 6.8, "centre_eV": -2.2, "lower_mark_eV": -4.1, "upper_mark_eV": -0.6}, "Si 3p": {"electrons_per_atom": 3.1, "centre_eV": -3.55, "lower_mark_eV": -5.8, "upper_mark_eV": -1.4}}, "states_at_the_fermi_level_per_eV_per_atom": 0.36, "mean_states_per_eV_per_atom_in_ranges_from_the_fermi_level": {"−1.5 to 0 eV": 0.78, "−0.3 to 0 eV": 0.43, "0 to 0.3 eV": 0.41, "0 to 1.5 eV": 0.46}, "shares_at_the_fermi_level_percent": {"Fe 3d": 45, "Hf 5d": 35, "Si 3p": 14, "the rest": 7}, "states_at_the_fermi_level_per_eV_per_atom_of_its_element": {"Hf 5d": 0.38, "Fe 3d": 0.49, "Si 3p": 0.15}}, "structure": {"cell": {"a": 6.575, "c": 3.556}, "sites": [["Hf", "3f", 0.41, 0, 0], ["Fe", "3g", 0.7528, 0, 0.5], ["Si", "1a", 0, 0, 0], ["Si", "2d", "1/3", "2/3", 0.5]], "relaxed_in": "r²SCAN", "starting_structure": "a calculated one from the Alexandria database"}, "ground_state": {"method": "r²SCAN", "program": "our DFT code", "energy_above_hull_meV_per_atom": 16, "magnetic_order": "antiferromagnetic"}, "notes_on_the_results": {"notes": ["Within 1.5 eV of the Fermi level the density of states, per eV and atom and averaged over about 0.1 eV, is highest (1.05) at −0.95 eV. Within 1.5 eV of the Fermi level it is lowest (0.35) at −0.05 eV.", "The remaining notes are on the crystal's structure and ground state.", "The crystal lies 16 meV per atom above another structure of this formula, one from our own calculations in space group Pnma.", "In its magnetic order, a distortion shifts atoms by up to 0.01 Å, which is averaged out in the structure that is given."]}, "run_times": {"this_property": ["Our DFT code, r²SCAN single point with density of states (18 atoms, 180 k-points, 1,080-point k-mesh for the density of states, spin-polarised): 2.4 min on 16 vCPUs (AMD EPYC)."]}}